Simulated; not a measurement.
{"formula": "Rb2Na2IrO4", "space_group": "P2_1/c", "property": "dielectric response", "method": {"name": "r²SCAN finite displacements for the vibrations and the Born charges, by forces and Berry phases, and HSE06 perturbation theory for the electronic permittivity, at 0 K, in its magnetic order", "program": "dft", "known_error": "In our tests of this method on magnetic insulators in which HSE06 gave a value, most of them with a U, the electronic permittivity was typically 5% from the measured one (12 crystals, whose mean errors reached 10%), and the static one typically 7% (15, many measured at room temperature, whose mean errors reached 21%), but no tested crystal had a moment on a 4d or 5d metal."}, "notes": ["Perturbation theory here doesn't take r²SCAN with spin, so the electronic permittivity is HSE06's, on the same structure.", "The indices and the reflectance, at normal incidence, hold well below the gap and above the vibrations, and the polarisability is by Clausius and Mossotti's relation. A single permittivity is a mean over directions, and the single index and the reflectance follow from the mean electronic permittivity. The principal indices are listed lowest first, and the birefringence is their spread.", "Tensors have x along a and y in the plane of a and b, and a Born tensor is that of the atom at its site's listed position, with a row for each direction of the field. An element's sites are numbered in the structure's order.", "The listed frequencies are harmonic, at Γ and transverse, with each degenerate set given once. Stability away from Γ wasn't calculated.", "The values leave out spin–orbit coupling.", "The remaining notes are on the crystal's structure and ground state.", "With spin–orbit coupling a gap in r²SCAN is usually too narrow, so it needn't be nearer the real one than the gap without.", "The magnetic orders were compared without spin–orbit coupling, which is strong on Ir, and can change which is lowest.", "r²SCAN can choose the wrong magnetic order, or give one to a crystal that really has none."], "caution": "Some of these results are doubtful; see the notes after them.", "values": {"static_permittivity": 8.22, "electronic_permittivity": 3.34, "ionic_permittivity": 4.89, "refractive_index": 1.83, "principal_refractive_indices": [1.769, 1.8, 1.906], "birefringence": 0.137, "reflectance_below_the_gap": 0.085, "electronic_polarisability_Å3_per_formula_unit": 15.9, "static_permittivity_tensor": [[8.25, 0, 0.55], [0, 8.06, 0], [0.55, 0, 8.35]], "electronic_permittivity_tensor": [[3.5, 0, 0.22], [0, 3.24, 0], [0.22, 0, 3.26]], "born_charges_e": [{"site": "Rb1", "mean": 1.35, "tensor": [[1.52, 0, -0.08], [-0.01, 1.31, -0.09], [-0.02, 0.12, 1.22]]}, {"site": "Rb2", "mean": 1.21, "tensor": [[1.24, 0.13, 0.15], [0.03, 1.04, 0.04], [0.07, -0.06, 1.36]]}, {"site": "Na1", "mean": 1.21, "tensor": [[1.35, -0.17, 0.1], [0.02, 1.07, 0.02], [0.23, 0.11, 1.22]]}, {"site": "Na2", "mean": 1.01, "tensor": [[0.66, 0.03, -0.29], [-0.03, 1.27, 0.05], [-0.34, -0.1, 1.09]]}, {"site": "Ir", "mean": 2.35, "tensor": [[3.25, 1.23, 1.25], [1.44, 1.73, -2.21], [1.24, -2.03, 2.07]]}, {"site": "O1", "mean": -1.79, "tensor": [[-2.63, -0.74, -0.07], [-0.99, -1.56, 0.16], [-0.1, 0, -1.18]]}, {"site": "O2", "mean": -1.8, "tensor": [[-2.66, 0.87, -0.03], [1.09, -1.59, 0.09], [-0.03, 0.05, -1.14]]}, {"site": "O3", "mean": -1.78, "tensor": [[-1.39, 0.31, -0.57], [0.28, -1.63, 0.93], [-0.51, 0.83, -2.32]]}, {"site": "O4", "mean": -1.76, "tensor": [[-1.33, -0.36, -0.46], [-0.3, -1.64, -0.93], [-0.54, -0.67, -2.32]]}], "infrared_active_frequencies_cm-1": [60, 67, 69, 72, 77, 80, 80, 84, 92, 94, 95, 103, 104, 114, 116, 141, 145, 160, 162, 174, 188, 188, 196, 196, 207, 208, 214, 221, 223, 234, 243, 252, 254, 260, 274, 277, 279, 361, 362, 370, 380, 425, 429, 573, 589, 592, 604, 624, 627, 705, 709], "permittivity_that_each_adds": [0.03, 0.02, 0.21, 0.07, 0.14, 0.19, 0.12, 0.0, 0.04, 0.55, 0.5, 0.03, 0.25, 0.0, 0.34, 0.07, 0.01, 0.01, 0.09, 0.06, 0.01, 0.09, 0.03, 0.01, 0.02, 0.02, 0.03, 0.05, 0.04, 0.02, 0.0, 0.0, 0.01, 0.14, 0.04, 0.2, 0.37, 0.02, 0.21, 0.08, 0.03, 0.03, 0.0, 0.2, 0.01, 0.02, 0.33, 0.13, 0.01, 0.0, 0.0], "other_optical_frequencies_cm-1": [51, 56, 61, 68, 72, 73, 77, 80, 84, 87, 92, 95, 98, 103, 105, 108, 111, 116, 149, 149, 168, 170, 181, 181, 187, 193, 199, 206, 210, 215, 219, 228, 236, 240, 248, 250, 264, 268, 278, 294, 359, 371, 380, 396, 430, 434, 576, 591, 600, 605, 614, 652, 709, 714], "highest_polar_longitudinal_frequency_cm-1": 710}, "structure": {"cell": {"a": 6.276, "b": 10.962, "c": 9.789, "beta": 115.68}, "sites": [["Rb", "4e", 0.1472, 0.1325, 0.2723], ["Rb", "4e", 0.1763, 0.6328, 0.0057], ["Na", "4e", 0.0642, 0.1095, 0.9113], ["Na", "4e", 0.4417, 0.6115, 0.4096], ["Ir", "4e", 0.4913, 0.1332, 0.7375], ["O", "4e", 0.2317, 0.0479, 0.746], ["O", "4e", 0.2465, 0.7214, 0.7631], ["O", "4e", 0.2832, 0.2284, 0.5689], ["O", "4e", 0.2915, 0.5445, 0.5869]], "relaxed_in": "r²SCAN", "starting_structure": "a calculated one from the Materials Project"}, "ground_state": {"method": "r²SCAN", "program": "dft", "energy_above_hull_meV_per_atom": 0, "magnetic_order": "antiferromagnetic"}, "notes_on_the_results": {"notes": ["Of the 4.89 that the ions add to the mean permittivity, 0.55 comes from the vibration at 94 cm⁻¹ (kinetic energy 51% Rb and 32% Ir) and 0.50 from that at 95 cm⁻¹ (55% Rb and 32% Ir). The lowest vibration that adds 0.1 or more is at 69 cm⁻¹ (67% Rb, 15% Ir and 13% O), and adds 0.21. The polar vibrations' mean frequency, weighted by what each adds and taken over inverse squares, is 120 cm⁻¹.", "The lowest optical vibration's kinetic energy is 71% Rb and 19% Ir, and the highest one's 100% O.", "Where the gap without exact exchange is narrow or closed, as it is here, HSE06's electronic permittivity can be far off.", "The structure's symmetry forbids piezoelectricity.", "For comparison, the crystal was relaxed again and calculated wholly in PBEsol, with a U of 2.5 eV on Ir. Its volume there is 0.8% smaller. Its gap on the k-mesh is then 1.07 eV. That gives a mean electronic permittivity of 3.88 and a static one of 9.21, with the lowest vibration at 48 cm⁻¹. That relaxation, and any run in PBEsol with phonons or Berry phases, count in this record's times, but not in its values.", "The remaining notes are on the crystal's structure and ground state.", "The ground state's band edges weren't searched for again with spin–orbit coupling, so its gap with that may be too wide.", "Without a U, the gap in r²SCAN of a compound with moments on an open d shell can be several times too narrow."]}, "run_times": {"this_property": ["r²SCAN finite-difference Γ-point phonons with their ground state (72 atoms, 24 k-points, spin-polarised): 92 min on 16 vCPUs (Intel Xeon).", "r²SCAN single point with Berry-phase polarisation, 55 runs (72 atoms, 48 k-points, spin-polarised): 90 s to 8.5 min each on 16 vCPUs, summing to 5.1 h.", "HSE06 single point (72 atoms, 6 k-points, spin-polarised): 3.6 min on 16 vCPUs (Intel Xeon).", "HSE06 DFPT permittivity and Born charges with their ground state (72 atoms, 6 k-points, further k-points of its own for the field's response, spin-polarised): 65 min on 32 vCPUs (Intel Xeon).", "PBEsol+U single point, 3 runs (72 atoms, spin-polarised): from 22 s (12 k-points) to 91 s (36 k-points) on 16 vCPUs (Intel Xeon), summing to 2.5 min.", "PBEsol+U search for the lowest filling of the orbitals (72 atoms, 4 k-points, spin-polarised, light settings): 30 s on 16 vCPUs (Intel Xeon).", "PBEsol+U relaxation (72 atoms, 12 k-points, spin-polarised, 5 steps): 55 s on 16 vCPUs (Intel Xeon).", "PBEsol+U single point with band energies, 2 runs (72 atoms, 36 k-points, bands at 39 k-points, spin-polarised): 1.7 to 2.1 min each on 16 vCPUs (Intel Xeon).", "PBEsol+U DFPT Γ-point phonons, permittivity and Born charges with their ground state (72 atoms, 24 k-points, further k-points of its own for the field's response, spin-polarised): 2.1 h on 16 vCPUs (Intel Xeon).", "Together these used 178 vCPU-hours."]}}